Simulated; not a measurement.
{"formula": "AgCo(SO4)2", "space_group": "P-1", "property": "altermagnetism and spin splitting", "method": {"name": "r²SCAN+U (U = 2.3 eV on Co)", "program": "dft", "known_error": "Its classing of a given order agreed with a second analysis for all 137 antiferromagnets in our tests, so it is as sure as the calculated order and structure."}, "notes": ["These values belong to the calculated collinear order, which may well not be the real one, and another order would have others.", "The remaining notes are on the crystal's structure and ground state.", "The crystal's structure is within 0.1 Å of space group R-3.", "In our tests on oxides, the gap in r²SCAN with a U missed measured ones by 0.5 eV on average, and was about as often too wide as too narrow.", "r²SCAN+U can choose the wrong magnetic order, or give one to a crystal that really has none.", "With a U, an order of the d orbitals can distort a crystal far more than it really does."], "caution": "The crystal's structure or ground state is in some doubt; see the notes after the results.", "structure": {"cell": {"a": 4.674, "b": 4.717, "c": 7.769, "alpha": 90.38, "beta": 107.23, "gamma": 119.66}, "sites": [["Ag", "1a", 0, 0, 0], ["Co", "1g", 0, 0.5, 0.5], ["S", "2i", 0.4884, 0.2404, 0.7324], ["O", "2i", 0.1567, 0.2408, 0.6627], ["O", "2i", 0.2464, 0.4955, 0.3357], ["O", "2i", 0.3793, 0.6929, 0.068], ["O", "2i", 0.4261, 0.9133, 0.663]], "relaxed_in": "r²SCAN+U (U = 2.3 eV on Co)", "starting_structure": "a calculated one from the Alexandria database"}, "values": {"is_altermagnet": false, "largest_spin_moment_within_a_sphere_μB": 3.06}, "ground_state": {"method": "r²SCAN+U", "program": "dft", "energy_above_hull_meV_per_atom": 46, "magnetic_order": "antiferromagnetic", "kind_of_order_is_decided_in_this_method": false}, "notes_on_the_results": {"notes": ["In the calculated order, spins are opposed in all of the Co–Co pairs at 4.67 Å and in half at 4.72 Å. The real crystal's pattern can be another.", "It isn't an altermagnet, since a translation takes one spin's atoms to the other's, which makes the two spins' bands the same at every k-point. None of the orders that were searched is one.", "The remaining notes are on the crystal's structure and ground state.", "The crystal's relaxation began in space group R-3 with 12 atoms in the primitive cell, and didn't keep that symmetry.", "Another structure of this formula, one built by analogy with a form of AgRhS₂O₈, in space group C2/m, lies 43 meV per atom below the crystal."]}}